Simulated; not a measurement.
{"formula": "MnBrCl", "space_group": "C2/m", "property": "band gap", "method": {"name": "HSE06, without phonons or spin–orbit coupling", "program": "dft"}, "notes": ["Whether the gap is direct is judged in the zone of the magnetic cell, which is twice as large as the crystal's primitive cell and folds its bands.", "Excitations within a partly filled d shell can absorb light far below this gap.", "The remaining notes are on the crystal's structure and ground state.", "r²SCAN+U+rVV10 can choose the wrong magnetic order, or give one to a crystal that really has none."], "values": {"band_gap_eV": 4.49, "gap_type": "indirect, but nearly direct", "least_direct_gap_eV": 4.5, "sizes_of_the_largest_moments_within_atomic_spheres_μB": {"Mn": 4.5}}, "structure": {"cell": {"a": 13.605, "b": 3.78, "c": 6.514, "beta": 116.74}, "sites": [["Mn", "4i", 0.2497, 0, 0.2465], ["Br", "4i", 0.378, 0, 0.7022], ["Cl", "4i", 0.1383, 0, 0.8093]], "relaxed_in": "r²SCAN+U+rVV10 (U = 1.7 eV on Mn)", "starting_structure": "a calculated one from the Alexandria database"}, "ground_state": {"method": "r²SCAN+U+rVV10", "program": "dft", "energy_above_hull_meV_per_atom": 2, "band_gap_eV": 3.8, "magnetic_order": "antiferromagnetic"}, "notes_on_the_results": {"on_the_method": {"known_error": "We have no test on such salts of divalent manganese, and in our tests on ten ionic halides without moments, to which it gave 4 to 6 eV, HSE06 was 1.1 to 2.6 eV narrower than the measured band gap."}}, "run_times": {"this_property": ["HSE06 single point with band energies (12 atoms, 30 k-points, bands at 6 k-points, spin-polarised): 27 s on 16 vCPUs (AMD EPYC)."]}}